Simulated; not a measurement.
{"formula": "SrMgCr(PO4)2", "space_group": "P-1", "property": "infrared spectrum", "method": {"name": "r²SCAN+U (U = 1 eV on Cr), from the harmonic vibrations at Γ and the Born charges, with those charges from Berry phases, and with the electronic permittivity in HSE06", "program": "dft", "known_error": "In our tests of r²SCAN on 200 measured infrared and Raman lines of 41 crystals, half of the frequencies were within 1.6% and nine in ten within 7%, soft ones worst, but no intensity was compared with a measurement; none of those tests was on a magnet."}, "notes": ["In our tests HSE06's electronic permittivity was 5% below the measured one in MnO, and 7 to 25% below PBEsol+U's in four oxides.", "By symmetry, the optical modes are 39Ag, seen in Raman spectra alone; and 36Au, seen in infrared spectra alone.", "Only a few kinds of bond are examined in naming a mode's motion, so it may also stretch others.", "The lines are at their harmonic, transverse frequencies. Stability away from Γ wasn't calculated. Intensities are areas, averaged over directions and for a mole of the formula as it's written. A relative one has the largest as 100, and is null where symmetry forbids the line. Only the main shares of the kinetic energy are given.", "The remaining notes are on the crystal's structure and ground state.", "In our tests on oxides, the gap in r²SCAN with a U missed measured ones by 0.5 eV on average, and was about as often too wide as too narrow.", "r²SCAN+U can choose the wrong magnetic order, or give one to a crystal that really has none."], "caution": "Some of these results are doubtful; see the notes after them.", "values": {"infrared_active_lines": 36, "strongest_line_cm-1": 1000, "its_intensity_km_per_mol": 921, "total_intensity_km_per_mol": 8228, "highest_polar_longitudinal_frequency_cm-1": 1175, "lines": [{"frequency_cm-1": 80, "symmetry": "Au", "relative_intensity": 5, "raman_active": false, "kinetic_energy": "O 54%, Mg 21%"}, {"frequency_cm-1": 84, "symmetry": "Ag", "relative_intensity": null, "raman_active": true, "kinetic_energy": "Sr 79%, O 15%"}, {"frequency_cm-1": 97, "symmetry": "Au", "relative_intensity": 14, "raman_active": false, "kinetic_energy": "Sr 66%, O 20%"}, {"frequency_cm-1": 108, "symmetry": "Ag", "relative_intensity": null, "raman_active": true, "kinetic_energy": "O 46%, Sr 31%"}, {"frequency_cm-1": 111, "symmetry": "Ag", "relative_intensity": null, "raman_active": true, "kinetic_energy": "Sr 52%, O 32%"}, {"frequency_cm-1": 133, "symmetry": "Au", "relative_intensity": 8, "raman_active": false, "kinetic_energy": "Sr 56%, O 27%"}, {"frequency_cm-1": 140, "symmetry": "Ag", "relative_intensity": null, "raman_active": true, "kinetic_energy": "O 48%, Cr 19%, P 19%"}, {"frequency_cm-1": 149, "symmetry": "Ag", "relative_intensity": null, "raman_active": true, "kinetic_energy": "Sr 48%, O 25%"}, {"frequency_cm-1": 159, "symmetry": "Ag", "relative_intensity": null, "raman_active": true, "kinetic_energy": "O 47%, Sr 24%, Cr 19%"}, {"frequency_cm-1": 160, "symmetry": "Au", "relative_intensity": 7, "raman_active": false, "kinetic_energy": "Cr 49%, O 26%"}, {"frequency_cm-1": 167, "symmetry": "Ag", "relative_intensity": null, "raman_active": true, "kinetic_energy": "O 37%, Mg 34%, Cr 19%"}, {"frequency_cm-1": 174, "symmetry": "Ag", "relative_intensity": null, "raman_active": true, "kinetic_energy": "O 40%, Cr 33%"}, {"frequency_cm-1": 174, "symmetry": "Au", "relative_intensity": 17, "raman_active": false, "kinetic_energy": "Sr 56%, O 26%"}, {"frequency_cm-1": 182, "symmetry": "Au", "relative_intensity": 3, "raman_active": false, "kinetic_energy": "O 53%, Cr 21%"}, {"frequency_cm-1": 186, "symmetry": "Ag", "relative_intensity": null, "raman_active": true, "kinetic_energy": "O 51%, Sr 27%"}, {"frequency_cm-1": 192, "symmetry": "Au", "relative_intensity": 3, "raman_active": false, "kinetic_energy": "O 56%, P 15%"}, {"frequency_cm-1": 196, "symmetry": "Ag", "relative_intensity": null, "raman_active": true, "kinetic_energy": "O 71%, Cr 16%"}, {"frequency_cm-1": 210, "symmetry": "Ag", "relative_intensity": null, "raman_active": true, "kinetic_energy": "O 38%, Cr 33%, Mg 20%"}, {"frequency_cm-1": 212, "symmetry": "Au", "relative_intensity": 3, "raman_active": false, "kinetic_energy": "O 78%"}, {"frequency_cm-1": 218, "symmetry": "Au", "relative_intensity": 22, "raman_active": false, "kinetic_energy": "O 51%, Mg 33%"}, {"frequency_cm-1": 220, "symmetry": "Ag", "relative_intensity": null, "raman_active": true, "kinetic_energy": "O 74%, P 17%"}, {"frequency_cm-1": 226, "symmetry": "Au", "relative_intensity": 4, "raman_active": false, "kinetic_energy": "O 86%", "motion": "turns PO₄ groups"}, {"frequency_cm-1": 231, "symmetry": "Ag", "relative_intensity": null, "raman_active": true, "kinetic_energy": "O 47%, Mg 29%"}, {"frequency_cm-1": 235, "symmetry": "Ag", "relative_intensity": null, "raman_active": true, "kinetic_energy": "O 65%, Mg 19%"}, {"frequency_cm-1": 237, "symmetry": "Au", "relative_intensity": 14, "raman_active": false, "kinetic_energy": "O 59%, Mg 24%"}, {"frequency_cm-1": 260, "symmetry": "Au", "relative_intensity": 5, "raman_active": false, "kinetic_energy": "O 65%, P 24%", "motion": "shifts PO₄ groups"}, {"frequency_cm-1": 260, "symmetry": "Ag", "relative_intensity": null, "raman_active": true, "kinetic_energy": "O 71%, P 20%"}, {"frequency_cm-1": 267, "symmetry": "Au", "relative_intensity": 5, "raman_active": false, "kinetic_energy": "O 84%", "motion": "turns PO₄ groups"}, {"frequency_cm-1": 268, "symmetry": "Ag", "relative_intensity": null, "raman_active": true, "kinetic_energy": "O 60%, Mg 22%"}, {"frequency_cm-1": 291, "symmetry": "Au", "relative_intensity": 24, "raman_active": false, "kinetic_energy": "O 54%, Mg 37%"}, {"frequency_cm-1": 305, "symmetry": "Au", "relative_intensity": 26, "raman_active": false, "kinetic_energy": "O 63%, Cr 27%"}, {"frequency_cm-1": 308, "symmetry": "Ag", "relative_intensity": null, "raman_active": true, "kinetic_energy": "O 42%, Cr 34%, Mg 21%"}, {"frequency_cm-1": 324, "symmetry": "Ag", "relative_intensity": null, "raman_active": true, "kinetic_energy": "O 49%, Mg 32%"}, {"frequency_cm-1": 330, "symmetry": "Ag", "relative_intensity": null, "raman_active": true, "kinetic_energy": "O 62%, Mg 25%"}, {"frequency_cm-1": 344, "symmetry": "Au", "relative_intensity": 5, "raman_active": false, "kinetic_energy": "O 49%, Mg 29%"}, {"frequency_cm-1": 350, "symmetry": "Ag", "relative_intensity": null, "raman_active": true, "kinetic_energy": "O 54%, Mg 38%"}, {"frequency_cm-1": 353, "symmetry": "Au", "relative_intensity": 23, "raman_active": false, "kinetic_energy": "Mg 52%, O 42%", "motion": "stretches Mg–O"}, {"frequency_cm-1": 376, "symmetry": "Ag", "relative_intensity": null, "raman_active": true, "kinetic_energy": "O 61%, Cr 33%", "motion": "stretches Cr–O"}, {"frequency_cm-1": 387, "symmetry": "Au", "relative_intensity": 16, "raman_active": false, "kinetic_energy": "O 47%, Cr 43%"}, {"frequency_cm-1": 417, "symmetry": "Ag", "relative_intensity": null, "raman_active": true, "kinetic_energy": "O 96%", "motion": "bends PO₄ groups"}, {"frequency_cm-1": 425, "symmetry": "Au", "relative_intensity": 4, "raman_active": false, "kinetic_energy": "O 95%", "motion": "bends PO₄ groups"}, {"frequency_cm-1": 445, "symmetry": "Ag", "relative_intensity": null, "raman_active": true, "kinetic_energy": "O 93%", "motion": "bends PO₄ groups"}, {"frequency_cm-1": 446, "symmetry": "Au", "relative_intensity": 4, "raman_active": false, "kinetic_energy": "O 90%", "motion": "bends PO₄ groups"}, {"frequency_cm-1": 474, "symmetry": "Ag", "relative_intensity": null, "raman_active": true, "kinetic_energy": "O 76%", "motion": "bends PO₄ groups"}, {"frequency_cm-1": 479, "symmetry": "Au", "relative_intensity": 5, "raman_active": false, "kinetic_energy": "O 74%", "motion": "bends PO₄ groups"}, {"frequency_cm-1": 488, "symmetry": "Ag", "relative_intensity": null, "raman_active": true, "kinetic_energy": "O 88%", "motion": "bends PO₄ groups"}, {"frequency_cm-1": 502, "symmetry": "Au", "relative_intensity": 2, "raman_active": false, "kinetic_energy": "O 88%", "motion": "bends PO₄ groups"}, {"frequency_cm-1": 552, "symmetry": "Au", "relative_intensity": 9, "raman_active": false, "kinetic_energy": "O 78%, P 21%", "motion": "bends PO₄ groups"}, {"frequency_cm-1": 560, "symmetry": "Ag", "relative_intensity": null, "raman_active": true, "kinetic_energy": "O 77%, P 22%", "motion": "bends PO₄ groups"}, {"frequency_cm-1": 564, "symmetry": "Au", "relative_intensity": 33, "raman_active": false, "kinetic_energy": "O 72%, P 27%", "motion": "bends PO₄ groups"}, {"frequency_cm-1": 571, "symmetry": "Ag", "relative_intensity": null, "raman_active": true, "kinetic_energy": "O 73%, P 26%", "motion": "bends PO₄ groups"}, {"frequency_cm-1": 574, "symmetry": "Au", "relative_intensity": 24, "raman_active": false, "kinetic_energy": "O 79%, P 19%", "motion": "bends PO₄ groups"}, {"frequency_cm-1": 584, "symmetry": "Au", "relative_intensity": 21, "raman_active": false, "kinetic_energy": "O 78%, P 18%", "motion": "bends PO₄ groups"}, {"frequency_cm-1": 587, "symmetry": "Ag", "relative_intensity": null, "raman_active": true, "kinetic_energy": "O 81%", "motion": "bends PO₄ groups"}, {"frequency_cm-1": 592, "symmetry": "Ag", "relative_intensity": null, "raman_active": true, "kinetic_energy": "O 85%", "motion": "bends PO₄ groups"}, {"frequency_cm-1": 612, "symmetry": "Au", "relative_intensity": 18, "raman_active": false, "kinetic_energy": "O 79%, P 18%", "motion": "bends PO₄ groups"}, {"frequency_cm-1": 616, "symmetry": "Ag", "relative_intensity": null, "raman_active": true, "kinetic_energy": "O 75%, P 21%", "motion": "bends PO₄ groups"}, {"frequency_cm-1": 644, "symmetry": "Ag", "relative_intensity": null, "raman_active": true, "kinetic_energy": "O 75%, P 19%", "motion": "bends PO₄ groups"}, {"frequency_cm-1": 647, "symmetry": "Au", "relative_intensity": 11, "raman_active": false, "kinetic_energy": "O 76%, P 19%", "motion": "bends PO₄ groups"}, {"frequency_cm-1": 897, "symmetry": "Ag", "relative_intensity": null, "raman_active": true, "kinetic_energy": "O 78%, P 22%", "motion": "stretches P–O"}, {"frequency_cm-1": 904, "symmetry": "Au", "relative_intensity": 39, "raman_active": false, "kinetic_energy": "O 83%, P 16%", "motion": "stretches P–O"}, {"frequency_cm-1": 943, "symmetry": "Au", "relative_intensity": 72, "raman_active": false, "kinetic_energy": "O 67%, P 33%", "motion": "stretches P–O antisymmetrically"}, {"frequency_cm-1": 949, "symmetry": "Ag", "relative_intensity": null, "raman_active": true, "kinetic_energy": "O 82%, P 17%", "motion": "stretches P–O"}, {"frequency_cm-1": 956, "symmetry": "Au", "relative_intensity": 22, "raman_active": false, "kinetic_energy": "O 88%", "motion": "stretches P–O"}, {"frequency_cm-1": 956, "symmetry": "Ag", "relative_intensity": null, "raman_active": true, "kinetic_energy": "O 85%", "motion": "stretches P–O"}, {"frequency_cm-1": 970, "symmetry": "Au", "relative_intensity": 72, "raman_active": false, "kinetic_energy": "O 68%, P 32%", "motion": "stretches P–O antisymmetrically"}, {"frequency_cm-1": 1000, "symmetry": "Au", "relative_intensity": 100, "raman_active": false, "kinetic_energy": "O 63%, P 36%", "motion": "stretches P–O antisymmetrically"}, {"frequency_cm-1": 1004, "symmetry": "Ag", "relative_intensity": null, "raman_active": true, "kinetic_energy": "O 68%, P 32%", "motion": "stretches P–O antisymmetrically"}, {"frequency_cm-1": 1014, "symmetry": "Ag", "relative_intensity": null, "raman_active": true, "kinetic_energy": "O 61%, P 39%", "motion": "stretches P–O antisymmetrically"}, {"frequency_cm-1": 1050, "symmetry": "Au", "relative_intensity": 87, "raman_active": false, "kinetic_energy": "O 55%, P 45%", "motion": "stretches P–O antisymmetrically"}, {"frequency_cm-1": 1052, "symmetry": "Ag", "relative_intensity": null, "raman_active": true, "kinetic_energy": "O 56%, P 44%", "motion": "stretches P–O antisymmetrically"}, {"frequency_cm-1": 1074, "symmetry": "Ag", "relative_intensity": null, "raman_active": true, "kinetic_energy": "O 60%, P 40%", "motion": "stretches P–O antisymmetrically"}, {"frequency_cm-1": 1077, "symmetry": "Au", "relative_intensity": 82, "raman_active": false, "kinetic_energy": "O 60%, P 40%", "motion": "stretches P–O antisymmetrically"}, {"frequency_cm-1": 1106, "symmetry": "Au", "relative_intensity": 84, "raman_active": false, "kinetic_energy": "O 59%, P 41%", "motion": "stretches P–O antisymmetrically"}, {"frequency_cm-1": 1153, "symmetry": "Ag", "relative_intensity": null, "raman_active": true, "kinetic_energy": "O 57%, P 43%", "motion": "stretches P–O antisymmetrically"}]}, "structure": {"cell": {"a": 5.649, "b": 6.592, "c": 9.251, "alpha": 109.32, "beta": 102.17, "gamma": 98.69}, "sites": [["Sr", "2i", 0.2341, 0.2033, 0.4415], ["Mg", "2i", 0.5052, 0.4187, 0.1485], ["Cr", "2i", 0.1392, 0.8537, 0.0441], ["P", "2i", 0.1165, 0.5781, 0.2614], ["P", "2i", 0.3402, 0.0246, 0.7951], ["O", "2i", 0.121, 0.9311, 0.8486], ["O", "2i", 0.1303, 0.411, 0.0997], ["O", "2i", 0.1352, 0.4777, 0.7043], ["O", "2i", 0.1593, 0.8086, 0.2539], ["O", "2i", 0.2488, 0.9895, 0.6208], ["O", "2i", 0.3407, 0.5581, 0.3797], ["O", "2i", 0.4544, 0.1069, 0.1773], ["O", "2i", 0.4554, 0.2731, 0.904]], "relaxed_in": "r²SCAN+U (U = 1 eV on Cr)", "starting_structure": "a calculated one from the Materials Project"}, "ground_state": {"method": "r²SCAN+U", "program": "dft", "energy_above_hull_meV_per_atom": 30, "magnetic_order": "antiferromagnetic"}, "notes_on_the_results": {"notes": ["The second strongest line, at 1050 cm⁻¹, is 87% as strong as the strongest, so a small error could make them change places.", "The Born charges, as means over directions and each element's atoms, are 2.63 for Sr, 2.22 for Mg, 2.12 for Cr, 3.45 for P and −1.73 for O. A line's dipole needn't follow from the mean Born charges, since their principal values run from −2.70 to −1.09 for O."]}, "run_times": {"this_property": ["r²SCAN+U finite-difference Γ-point phonons with their ground state (26 atoms, 60 k-points, spin-polarised): 35 min on 16 vCPUs (AMD EPYC).", "r²SCAN+U single point with Berry-phase polarisation, 79 runs (26 atoms, 100 k-points, spin-polarised): 29 to 53 s each on 16 vCPUs (AMD EPYC), summing to 55 min.", "HSE06 single point (26 atoms, 18 k-points, spin-polarised): 5.8 min on 16 vCPUs (AMD EPYC).", "HSE06 DFPT permittivity and Born charges with their ground state (26 atoms, 18 k-points, further k-points of its own for the field's response, spin-polarised): 6.3 min on 32 vCPUs (AMD EPYC).", "Together these used 29 vCPU-hours."]}}